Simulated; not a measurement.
{"formula": "Na2TlAsS4", "space_group": "Pmn2_1", "property": "electric field gradients and quadrupole couplings", "method": {"name": "r²SCAN+rVV10", "program": "dft", "known_error": "In our tests on 74 crystals, 83 quadrupole couplings of various elements lay typically 10% from the measured ones, and within 25% four times in five, though small ones can be far off."}, "notes": ["The gradients are for atoms at rest. Vzz is the tensor's principal value of largest size. A coupling is the size of eQVzz/h, for the isotope's tabulated quadrupole moment Q (Stone, IAEA, INDC(NDS)-0833, 2021). A site's number counts its element's sites in the structure's order.", "Spin–orbit coupling is left out, which can move the gradients at and beside Tl. In our tests it moved some heavy elements' by next to nothing, and Bi's in Bi₂Se₃ by over half.", "We haven't compared a gradient at Tl with measurement, so the known error doesn't cover it.", "The remaining notes are on the crystal's structure and ground state.", "The gap in r²SCAN+rVV10 is typically 20 to 30% too narrow, by our tests."], "caution": "Some of these results are doubtful; see the notes after them.", "structure": {"cell": {"a": 10.292, "b": 6.557, "c": 5.88}, "sites": [["Na", "4b", 0.2534, 0.2324, 0], ["Tl", "2a", 0, 0.1925, 0.4762], ["As", "2a", 0, 0.6612, 0.0841], ["S", "2a", 0, 0.3473, 0.9623], ["S", "2a", 0, 0.6351, 0.4528], ["S", "4b", 0.1809, 0.81, 0.9861]], "relaxed_in": "r²SCAN+rVV10", "starting_structure": "a calculated one from the Alexandria database"}, "values": {"sites": {"Na": {"Vzz_1e21_V_per_m2": -1.24, "asymmetry": 0.34, "isotope": "23Na", "quadrupole_coupling_size_MHz": 3.11, "highest_NQR_line_MHz": 1.59}, "Tl": {"Vzz_1e21_V_per_m2": 18.6, "asymmetry": 0.85}, "As": {"Vzz_1e21_V_per_m2": -1.21, "asymmetry": 0.2, "Vzz_axis": "at 13° to its shortest bond (to S)", "isotope": "75As", "quadrupole_coupling_size_MHz": 9.13, "highest_NQR_line_MHz": 4.6}, "S1": {"Vzz_1e21_V_per_m2": 20.8, "asymmetry": 0.15, "isotope": "33S", "quadrupole_coupling_size_MHz": 34.9, "highest_NQR_line_MHz": 17.5}, "S2": {"Vzz_1e21_V_per_m2": 20.9, "asymmetry": 0.2, "isotope": "33S", "quadrupole_coupling_size_MHz": 35.1, "highest_NQR_line_MHz": 17.7}, "S3": {"Vzz_1e21_V_per_m2": 22.5, "asymmetry": 0.03, "isotope": "33S", "quadrupole_coupling_size_MHz": 37.8, "highest_NQR_line_MHz": 18.9}}}, "ground_state": {"method": "r²SCAN+rVV10", "program": "dft", "energy_above_hull_meV_per_atom": 36, "magnetic_order": "none"}, "notes_on_the_results": {"notes": ["By Löwdin's projections, As's p orbital along the axis of Vzz holds 0.92 electrons, and the two across it 0.91 each on average. These counts move charge from anions to cations, so they compare only between sites with like neighbours, and to about 0.03 electron. In our tests an imbalance of under 0.2 electron followed the gradient poorly.", "Where the asymmetry is near 1, Vzz's sign and axis say little.", "The remaining notes are on the crystal's structure and ground state.", "The crystal's relaxation moved far from the starting structure."]}, "run_times": {"this_property": ["r²SCAN+rVV10 single point with electric field gradients (16 atoms, 108 k-points): 17 s on 16 vCPUs (Intel Xeon).", "r²SCAN+rVV10 single point (16 atoms, 108 k-points): 21 s on 16 vCPUs (Intel Xeon).", "Together these used 10 vCPU-minutes."]}}